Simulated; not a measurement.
{"formula": "BaMgSi", "space_group": "Pnma", "property": "orbital make-up of the electronic states", "method": {"name": "r²SCAN, with Löwdin's projections of the states", "program": "our DFT code", "known_error": "In our tests on 61 crystals, our DFT code and VASP agreed within 0.05 eV on a centre and 1 point on a share nine times in ten, but another choice of orbitals often changes a share by 10 to 60% of itself, and typically moves a centre by 0.1 eV, or by 0.3 for an early metal's d and 0.7 for a metal's p."}, "notes": ["Our DFT code projects the states on free atoms' orbitals, made orthogonal by Löwdin's method, and our own script averages over energy, so counts and shares are approximate.", "A shell's centre is the mean energy of the middle 80% of its filled states, over all its element's atoms, and its marks are the means around their 10% and 90% points. Its count includes its share of the bonds, so a formally empty shell has one too.", "Energies are from the valence-band top, and states are counted down to −17 eV. A shell may have gaps between its marks, so its centre is a mean and needn't be a level. Weight in a distant band can pull a mark far out, and the centre too.", "The shares of the highest filled and the lowest empty state are means over any states that are degenerate with them. Those within 0.3 eV can differ, since a flatter band nearby can outweigh that state.", "The rest of the states lies in shells that aren't named, such as most elements' outer s, or in no orbital, as between the atoms. Most metals' empty p shells aren't projected on, so their neighbours' counts and shares take in part of that weight.", "The empty d shell of Ba is projected on for the shares, and not for the counts.", "The d shell of Ba is wide enough to take in part of the neighbours' states, so its weight in the filled states can be too high.", "These states are calculated without spin–orbit coupling, which would split Ba 5p."], "caution": "The crystal's structure or ground state is in some doubt; see the notes after the results.", "values": {"filled_shells": {"Ba 5p": {"electrons_per_atom": 6.0, "centre_eV": -13.8, "lower_mark_eV": -14.1, "upper_mark_eV": -13.5}, "Si 3p": {"electrons_per_atom": 4.4, "centre_eV": -1.53, "lower_mark_eV": -3.2, "upper_mark_eV": -0.6}}, "shares_within_0.3_eV_of_the_valence_band_top_percent": {"Si 3p": 73, "Ba 5d": 19, "the rest": 8}, "shares_within_0.3_eV_of_the_conduction_band_bottom_percent": {"Ba 5d": 64, "Si 3p": 16, "the rest": 20}, "shares_of_the_highest_filled_state_percent": {"Si 3p": 83, "Ba 5d": 11, "the rest": 6}, "shares_of_the_lowest_empty_state_percent": {"Ba 5d": 55, "Si 3p": 26, "the rest": 19}}, "structure": {"cell": {"a": 8.227, "b": 4.787, "c": 8.505}, "sites": [["Ba", "4c", 0.0125, 0.25, 0.18], ["Mg", "4c", 0.1411, 0.25, 0.5672], ["Si", "4c", 0.2989, 0.25, 0.8928]], "relaxed_in": "r²SCAN", "starting_structure": "a calculated one from the Open Quantum Materials Database"}, "ground_state": {"method": "r²SCAN", "program": "our DFT code", "energy_above_hull_meV_per_atom": 53, "magnetic_order": "none"}, "notes_on_the_results": {"notes": ["The highest energy at which Ba 5p holds most of the states is −13.48 eV, and the next band begins 5.40 eV above that.", "The remaining notes are on the crystal's structure and ground state.", "The crystal lies 53 meV per atom above another structure of this formula, a measured one (COD 9008329) in space group P4/nmm.", "In r²SCAN, a gap as narrow as this crystal's is often half the real one, or less."]}, "run_times": {"this_property": ["Our DFT code, r²SCAN single point with density of states, 2 runs (12 atoms, 96 k-points, 588-point k-mesh for the density of states): 17 to 18 s each on 16 vCPUs (AMD EPYC).", "Of these, the runs added for the analysis of the shells (methods run: r²SCAN) used 4.8 vCPU-minutes.", "Of these, the runs added for the analysis of the band edges (methods run: r²SCAN) used 4.5 vCPU-minutes.", "A calculation may also rest on runs that weren't added for it."]}}